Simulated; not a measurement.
{"formula": "ZnSiAs2", "space_group": "I-42d", "property": "self-trapping of a carrier as a small polaron", "of": {"carrier": "hole"}, "method": {"name": "r²SCAN supercell at one k-point, searched from several distortions in PBEsol, with the carrier's self-interaction avoided by taking its energy from an orbital of the distorted, neutral cell and its forces from a run with a twentieth of it", "program": "VASP 6.6.1, with our DFT code for the permittivities", "known_error": "In 34 cases in oxides and halides, of which only three were free holes, it agreed with measurement on whether a carrier traps itself."}, "notes": ["The remaining notes are on the crystal's structure and ground state.", "The gap in r²SCAN is typically 20 to 30% too narrow, by our tests."], "caution": "Some of these results are doubtful; see the notes after them.", "structure": {"cell": {"a": 5.606, "c": 10.926}, "sites": [["Zn", "4a", 0, 0, 0], ["Si", "4b", 0, 0, 0.5], ["As", "8d", 0.2628, 0.25, 0.125]], "relaxed_in": "r²SCAN", "starting_structure": "a calculated one from the Materials Project"}, "values": {"trapping_energy_eV": 0.0}, "ground_state": {"method": "r²SCAN", "program": "our DFT code", "energy_above_hull_meV_per_atom": 0, "magnetic_order": "none"}, "notes_on_the_results": {"notes": ["The supercell has 48 atoms, and its images lie 10.4 Å apart. In that cell, at one mean-value k-point, away from Γ, VASP relaxed one starting distortion with PBEsol, in which it never bound the hole, and then that one with r²SCAN. In r²SCAN, at that k-point, the undistorted cell's highest filled orbital is 77% on As, 17% on Zn and 6% on Si, counting only what lies within spheres about the atoms.", "No self-trapped hole was found. From the likeliest starting structure it spread too far to count as localised in both functionals, even when the forces that it exerts on the atoms were artificially increased. So the trapping energy is given as 0. A large polaron, wider than the cell, isn't ruled out.", "A starting distortion around a single atom was calculated for As, and for no other element. The valence-band top is mixed with Zn's 3d levels, which r²SCAN puts too high. That favours a free hole, so a hole that would trap itself may have been missed."]}, "run_times": {"this_property": ["Our DFT code, r²SCAN single point (8 atoms, 75 k-points): 4 s on 4 vCPUs (AMD EPYC).", "Our DFT code, r²SCAN DFPT Γ-point phonons, permittivity and Born charges with their ground state (8 atoms, 147 k-points, 9×9×9 k-mesh for the density and further k-points of its own for the field's response): 49 s on 16 vCPUs (AMD EPYC)."]}}